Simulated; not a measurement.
{"formula": "Bi3Te4O10Cl5", "space_group": "C2/m", "property": "infrared spectrum", "method": {"name": "r²SCAN+rVV10, from the harmonic vibrations at Γ and the Born charges, with the response to a field in r²SCAN", "program": "dft", "known_error": "In our tests of r²SCAN on 200 measured infrared and Raman lines of 41 crystals, half of the frequencies were within 1.6% and nine in ten within 7%, soft ones worst, but no intensity was compared with a measurement."}, "notes": ["By symmetry, the optical modes are 20Ag + 10Bg, seen in Raman spectra alone; and 11Au + 22Bu, seen in infrared spectra alone.", "Only a few kinds of bond are examined in naming a mode's motion, so it may also stretch others.", "The lines are at their harmonic, transverse frequencies, and a negative one is imaginary. Stability away from Γ wasn't calculated. Intensities are areas, averaged over directions and for a mole of the formula as it's written. A relative one has the largest as 100, and is null where symmetry forbids the line. Brackets give the direction of the field that is absorbed. Only the main shares of the kinetic energy are given.", "The values leave out spin–orbit coupling.", "The remaining notes are on the crystal's structure and ground state.", "Without spin–orbit coupling, the gap in r²SCAN+rVV10 of a compound of Pb, Bi or Po can be far wider than the real one, as it is in PbTe and Bi₂Te₃.", "With spin–orbit coupling a gap in r²SCAN+rVV10 is usually too narrow, so it needn't be nearer the real one than the gap without."], "caution": "Some of these results are doubtful; see the notes after them.", "structure": {"cell": {"a": 15.31, "b": 4.046, "c": 13.225, "beta": 97.77}, "sites": [["Bi", "2a", 0, 0, 0], ["Bi", "4i", 0.2152, 0, 0.8071], ["Te", "4i", 0.1613, 0, 0.5046], ["Te", "4i", 0.4753, 0, 0.2307], ["Cl", "2d", 0, 0.5, 0.5], ["Cl", "4i", 0.1569, 0, 0.2748], ["Cl", "4i", 0.176, 0, 0.0248], ["O", "4i", 0.0569, 0, 0.8021], ["O", "4i", 0.1644, 0, 0.6435], ["O", "4i", 0.2922, 0, 0.5001], ["O", "4i", 0.3492, 0, 0.1994], ["O", "4i", 0.49, 0, 0.8996]], "relaxed_in": "r²SCAN+rVV10", "starting_structure": "a measured one from the Crystallography Open Database"}, "values": {"infrared_active_lines": 33, "strongest_line_cm-1": null, "as_calculated_for_the_unstable_structure": {"strongest_line_cm-1": 191, "its_intensity_km_per_mol": 3823, "total_intensity_km_per_mol": 21974, "highest_polar_longitudinal_frequency_cm-1": 867, "lines": [{"frequency_cm-1": -53, "symmetry": "Au (∥ b)", "relative_intensity": 47, "raman_active": false, "kinetic_energy": "Cl 58%, O 25%, Te 17%", "motion": "stretches Te–O"}, {"frequency_cm-1": -14, "symmetry": "Au (∥ b)", "relative_intensity": 37, "raman_active": false, "kinetic_energy": "Te 76%"}, {"frequency_cm-1": 14, "symmetry": "Bg", "relative_intensity": null, "raman_active": true, "kinetic_energy": "Te 92%"}, {"frequency_cm-1": 32, "symmetry": "Bu (⊥ b)", "relative_intensity": 0, "raman_active": false, "kinetic_energy": "Bi 47%, Te 32%"}, {"frequency_cm-1": 34, "symmetry": "Au (∥ b)", "relative_intensity": 0, "raman_active": false, "kinetic_energy": "Bi 78%, Te 18%"}, {"frequency_cm-1": 38, "symmetry": "Ag", "relative_intensity": null, "raman_active": true, "kinetic_energy": "Bi 52%, Te 33%"}, {"frequency_cm-1": 41, "symmetry": "Bu (⊥ b)", "relative_intensity": 2, "raman_active": false, "kinetic_energy": "Te 42%, Bi 41%"}, {"frequency_cm-1": 48, "symmetry": "Au (∥ b)", "relative_intensity": 10, "raman_active": false, "kinetic_energy": "Te 43%, Bi 36%"}, {"frequency_cm-1": 50, "symmetry": "Bg", "relative_intensity": null, "raman_active": true, "kinetic_energy": "Bi 78%"}, {"frequency_cm-1": 69, "symmetry": "Bg", "relative_intensity": null, "raman_active": true, "kinetic_energy": "Te 85%"}, {"frequency_cm-1": 70, "symmetry": "Au (∥ b)", "relative_intensity": 0, "raman_active": false, "kinetic_energy": "Cl 90%"}, {"frequency_cm-1": 73, "symmetry": "Ag", "relative_intensity": null, "raman_active": true, "kinetic_energy": "Bi 68%, Te 20%"}, {"frequency_cm-1": 74, "symmetry": "Bu (⊥ b)", "relative_intensity": 5, "raman_active": false, "kinetic_energy": "Bi 48%, Cl 36%"}, {"frequency_cm-1": 77, "symmetry": "Au (∥ b)", "relative_intensity": 14, "raman_active": false, "kinetic_energy": "Cl 70%, Bi 23%"}, {"frequency_cm-1": 78, "symmetry": "Bg", "relative_intensity": null, "raman_active": true, "kinetic_energy": "Cl 81%"}, {"frequency_cm-1": 90, "symmetry": "Bu (⊥ b)", "relative_intensity": 15, "raman_active": false, "kinetic_energy": "Cl 65%, Bi 24%"}, {"frequency_cm-1": 93, "symmetry": "Bu (⊥ b)", "relative_intensity": 21, "raman_active": false, "kinetic_energy": "Cl 63%"}, {"frequency_cm-1": 101, "symmetry": "Ag", "relative_intensity": null, "raman_active": true, "kinetic_energy": "Cl 62%"}, {"frequency_cm-1": 101, "symmetry": "Bu (⊥ b)", "relative_intensity": 1, "raman_active": false, "kinetic_energy": "Cl 59%, Bi 17%, O 17%"}, {"frequency_cm-1": 107, "symmetry": "Bu (⊥ b)", "relative_intensity": 9, "raman_active": false, "kinetic_energy": "Cl 69%"}, {"frequency_cm-1": 119, "symmetry": "Bu (⊥ b)", "relative_intensity": 3, "raman_active": false, "kinetic_energy": "Cl 43%, O 27%, Bi 20%"}, {"frequency_cm-1": 121, "symmetry": "Ag", "relative_intensity": null, "raman_active": true, "kinetic_energy": "Cl 90%"}, {"frequency_cm-1": 130, "symmetry": "Ag", "relative_intensity": null, "raman_active": true, "kinetic_energy": "Te 55%, Cl 22%, O 17%"}, {"frequency_cm-1": 135, "symmetry": "Bg", "relative_intensity": null, "raman_active": true, "kinetic_energy": "Cl 100%"}, {"frequency_cm-1": 135, "symmetry": "Bu (⊥ b)", "relative_intensity": 1, "raman_active": false, "kinetic_energy": "Te 41%, Cl 29%, O 19%"}, {"frequency_cm-1": 148, "symmetry": "Bu (⊥ b)", "relative_intensity": 3, "raman_active": false, "kinetic_energy": "O 43%, Cl 35%"}, {"frequency_cm-1": 155, "symmetry": "Ag", "relative_intensity": null, "raman_active": true, "kinetic_energy": "Te 50%, Bi 21%, O 20%"}, {"frequency_cm-1": 159, "symmetry": "Ag", "relative_intensity": null, "raman_active": true, "kinetic_energy": "Cl 66%, O 22%"}, {"frequency_cm-1": 167, "symmetry": "Au (∥ b)", "relative_intensity": 59, "raman_active": false, "kinetic_energy": "O 65%, Cl 33%", "motion": "stretches Te–O"}, {"frequency_cm-1": 168, "symmetry": "Bu (⊥ b)", "relative_intensity": 4, "raman_active": false, "kinetic_energy": "Te 28%, Cl 27%, Bi 25%"}, {"frequency_cm-1": 179, "symmetry": "Bu (⊥ b)", "relative_intensity": 4, "raman_active": false, "kinetic_energy": "Cl 66%, Bi 17%"}, {"frequency_cm-1": 180, "symmetry": "Ag", "relative_intensity": null, "raman_active": true, "kinetic_energy": "O 52%, Te 39%"}, {"frequency_cm-1": 191, "symmetry": "Au (∥ b)", "relative_intensity": 100, "raman_active": false, "kinetic_energy": "O 85%", "motion": "stretches Te–O"}, {"frequency_cm-1": 194, "symmetry": "Ag", "relative_intensity": null, "raman_active": true, "kinetic_energy": "O 44%, Te 39%, Cl 15%"}, {"frequency_cm-1": 206, "symmetry": "Bu (⊥ b)", "relative_intensity": 4, "raman_active": false, "kinetic_energy": "O 46%, Cl 43%"}, {"frequency_cm-1": 208, "symmetry": "Bg", "relative_intensity": null, "raman_active": true, "kinetic_energy": "O 95%"}, {"frequency_cm-1": 210, "symmetry": "Ag", "relative_intensity": null, "raman_active": true, "kinetic_energy": "O 60%"}, {"frequency_cm-1": 224, "symmetry": "Au (∥ b)", "relative_intensity": 11, "raman_active": false, "kinetic_energy": "O 98%"}, {"frequency_cm-1": 227, "symmetry": "Bu (⊥ b)", "relative_intensity": 2, "raman_active": false, "kinetic_energy": "O 51%, Te 27%"}, {"frequency_cm-1": 233, "symmetry": "Ag", "relative_intensity": null, "raman_active": true, "kinetic_energy": "O 59%, Te 29%"}, {"frequency_cm-1": 244, "symmetry": "Ag", "relative_intensity": null, "raman_active": true, "kinetic_energy": "O 78%, Te 18%"}, {"frequency_cm-1": 248, "symmetry": "Bg", "relative_intensity": null, "raman_active": true, "kinetic_energy": "O 93%", "motion": "stretches Te–O"}, {"frequency_cm-1": 248, "symmetry": "Bu (⊥ b)", "relative_intensity": 1, "raman_active": false, "kinetic_energy": "O 79%"}, {"frequency_cm-1": 274, "symmetry": "Ag", "relative_intensity": null, "raman_active": true, "kinetic_energy": "O 44%, Te 39%, Cl 16%"}, {"frequency_cm-1": 291, "symmetry": "Ag", "relative_intensity": null, "raman_active": true, "kinetic_energy": "Cl 80%"}, {"frequency_cm-1": 319, "symmetry": "Bu (⊥ b)", "relative_intensity": 16, "raman_active": false, "kinetic_energy": "O 85%"}, {"frequency_cm-1": 337, "symmetry": "Bu (⊥ b)", "relative_intensity": 4, "raman_active": false, "kinetic_energy": "O 88%"}, {"frequency_cm-1": 350, "symmetry": "Ag", "relative_intensity": null, "raman_active": true, "kinetic_energy": "O 87%"}, {"frequency_cm-1": 382, "symmetry": "Au (∥ b)", "relative_intensity": 11, "raman_active": false, "kinetic_energy": "O 99%"}, {"frequency_cm-1": 397, "symmetry": "Bu (⊥ b)", "relative_intensity": 15, "raman_active": false, "kinetic_energy": "O 87%"}, {"frequency_cm-1": 400, "symmetry": "Ag", "relative_intensity": null, "raman_active": true, "kinetic_energy": "O 88%"}, {"frequency_cm-1": 445, "symmetry": "Bg", "relative_intensity": null, "raman_active": true, "kinetic_energy": "O 100%"}, {"frequency_cm-1": 542, "symmetry": "Bu (⊥ b)", "relative_intensity": 37, "raman_active": false, "kinetic_energy": "O 89%", "motion": "stretches Te–O"}, {"frequency_cm-1": 581, "symmetry": "Ag", "relative_intensity": null, "raman_active": true, "kinetic_energy": "O 100%", "motion": "stretches Te–O"}, {"frequency_cm-1": 607, "symmetry": "Au (∥ b)", "relative_intensity": 0, "raman_active": false, "kinetic_energy": "O 100%", "motion": "stretches Te–O"}, {"frequency_cm-1": 608, "symmetry": "Bg", "relative_intensity": null, "raman_active": true, "kinetic_energy": "O 100%", "motion": "stretches Te–O"}, {"frequency_cm-1": 628, "symmetry": "Bg", "relative_intensity": null, "raman_active": true, "kinetic_energy": "O 100%", "motion": "stretches Te–O"}, {"frequency_cm-1": 655, "symmetry": "Bu (⊥ b)", "relative_intensity": 49, "raman_active": false, "kinetic_energy": "O 91%", "motion": "stretches Te–O"}, {"frequency_cm-1": 680, "symmetry": "Ag", "relative_intensity": null, "raman_active": true, "kinetic_energy": "O 93%", "motion": "stretches Te–O"}, {"frequency_cm-1": 719, "symmetry": "Bu (⊥ b)", "relative_intensity": 26, "raman_active": false, "kinetic_energy": "O 93%", "motion": "stretches Te–O"}, {"frequency_cm-1": 775, "symmetry": "Ag", "relative_intensity": null, "raman_active": true, "kinetic_energy": "O 93%", "motion": "stretches Te–O"}, {"frequency_cm-1": 819, "symmetry": "Bu (⊥ b)", "relative_intensity": 63, "raman_active": false, "kinetic_energy": "O 92%", "motion": "stretches Te–O"}, {"frequency_cm-1": 828, "symmetry": "Ag", "relative_intensity": null, "raman_active": true, "kinetic_energy": "O 93%", "motion": "stretches Te–O"}]}}, "ground_state": {"method": "r²SCAN+rVV10", "program": "dft", "energy_above_hull_meV_per_atom": 10, "magnetic_order": "none"}, "notes_on_the_results": {"notes": ["No line or strength counts as a value, since the structure is unstable.", "The Born charges, as means over directions and each element's atoms, are 5.09 for Bi, 4.97 for Te, −1.83 for Cl and −2.60 for O. A line's dipole needn't follow from the mean Born charges, since their principal values run from 3.90 to 5.72 for Bi, from 3.07 to 6.44 for Te, from −2.77 to −0.79 for Cl and from −5.14 to −0.76 for O.", "An imaginary frequency means that in r²SCAN+rVV10 the crystal would distort along that vibration. Moving the atoms along the vibration at 53i cm⁻¹ would lower the space group to C2."]}, "run_times": {"this_property": ["r²SCAN+rVV10 finite-difference Γ-point phonons with their ground state (22 atoms, 24 k-points): 3.4 min on 16 vCPUs (Intel Xeon).", "r²SCAN DFPT permittivity and Born charges with their ground state (22 atoms, 24 k-points, further k-points of its own for the field's response): 44 s on 16 vCPUs (AMD EPYC).", "Together these used 66 vCPU-minutes."]}}